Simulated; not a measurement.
{"formula": "LiPrO2", "space_group": "P2_1/c", "property": "point defect", "of": {"defect": "N on O's site", "site": ["O", "4e", 0.4084, 0.2386, 0.9838]}, "method": {"name": "HSE06 supercell at one k-point, with the atoms held where r²SCAN left them after a search in PBEsol, and corrected for its size", "program": "VASP 6.6.1, with our DFT code for the band gap and the permittivities, and pydefect 0.10.1 for the correction"}, "notes": ["A real Pr ion may take a hole itself, and turn tetravalent, so a state or level that has holes on other atoms may not be real.", "Each charge's spin was chosen at a k-point that splits degenerate levels, and in PBEsol unless another came close there, so a higher one may be the true one. Only the nearest neighbours are listed, so longer bonds may be left out.", "The remaining notes are on the crystal's structure and ground state.", "Pr is calculated as trivalent, with its 4f electrons held in the core, so their moment and levels are left out. Its PAW file is pslibrary's, regenerated with an added f projector that was set by agreement with VASP.", "Pr's filled 4f level can really lie above the anions' bands, and narrow the gap greatly.", "The gap in r²SCAN is usually too narrow, unless a real 4f level lies inside it."], "caution": "Some of these results are doubtful; see the notes after them.", "structure": {"cell": {"a": 5.813, "b": 6.146, "c": 5.827, "beta": 102.26}, "sites": [["Li", "4e", 0.1638, 0.1418, 0.1888], ["Pr", "4e", 0.2989, 0.57, 0.1984], ["O", "4e", 0.0733, 0.6305, 0.7961], ["O", "4e", 0.4084, 0.2386, 0.9838]], "relaxed_in": "r²SCAN", "starting_structure": "a calculated one from the Materials Project"}, "values": {"host_band_gap_eV": 4.96, "stable_charges": [3, 2, 0, -1], "transition_levels": [{"charges": "+3/+2", "above_valence_band_eV": 0.77, "below_conduction_band_eV": 4.19}, {"charges": "+2/0", "above_valence_band_eV": 1.42, "below_conduction_band_eV": 3.54}, {"charges": "0/-1", "above_valence_band_eV": 1.87, "below_conduction_band_eV": 3.09}]}, "ground_state": {"method": "r²SCAN", "program": "our DFT code", "energy_above_hull_meV_per_atom": 0, "magnetic_order_without_4f_moments": "none"}, "notes_on_the_results": {"notes": ["Charges from +3 to −1 were calculated, in a supercell of 64 atoms whose images lie 9.5 Å apart. There, at one mean-value k-point, away from Γ, VASP relaxed 21 defect structures with PBEsol, and then, with r²SCAN, the best at each charge that the defect held. A relaxation stops, often at its first step in the second functional, once it is predicted to gain under 4 meV more in the first or 8 meV in the second, and that gain is counted. One that runs out of steps may have up to 50 meV left. The size correction (after Kumagai and Oba) uses a static permittivity of 15.1 to 19.5 by axis. Of two sites it is on the one that is lowest at a charge of −1, by 0.13 eV in PBEsol. Its other charges were started only there, and on another site its levels may differ.", "VASP then ran HSE06 on five of the defect's structures and on the perfect cell, with the atoms held. Those are the states that were stable in r²SCAN or might become so, and the hybrid hasn't tested any other charge. The valence-band top is the perfect cell's highest level, moved by r²SCAN's step from its k-point to the true top, and the gap of 5.0 eV is HSE06's by our DFT code. The 4f electrons of Pr are held in the core, so any band edge, level or trapping that they would bring is left out.", "As the Fermi level rises through the gap, the defect's charge goes from +3 to +2, then 0, then −1. (+3/+2) lies 0.77 eV above the valence-band top and 4.19 eV below the conduction-band bottom. (+2/0) lies 1.42 eV above the valence-band top and 3.54 eV below the conduction-band bottom. It takes more than one electron at once (negative U), and there the charge +1 lies 0.43 eV higher. (0/−1) lies 1.87 eV above the valence-band top and 3.09 eV below the conduction-band bottom.", "Counting from the valence-band top, the study from r²SCAN's energies, in the same gap, has (+3/+2) at 0.73 eV; (+2/0) at 1.24 eV; (0/−1) at 2.01 eV.", "At a charge of −1, it has 2 Li at 2.12 to 2.16 Å and 4 Pr at 2.40 to 2.50 Å, where O had 2 Li at 2.12 Å and 4 Pr at 2.46 to 2.54 Å. At a charge of 0, with one unpaired electron and 74% of the atoms' spin on one N, it has 2 Li at 2.12 to 2.53 Å and 4 Pr at 2.44 to 2.56 Å, where O had 2 Li at 2.12 Å and 4 Pr at 2.46 to 2.54 Å. At a charge of +2, with one unpaired electron and 65% of the atoms' spin on one N, it has 1 O at 1.39 Å and 2 Pr at 2.53 to 2.57 Å, where O had 2 Li at 2.12 Å and 4 Pr at 2.46 to 2.54 Å (of which 2 Li are now 2.44 to 2.57 Å away and 2 Pr are now 2.68 to 2.75 Å away), and lies 0.3 Å off the site, and one O atom has moved 1.2 Å towards the defect's site. At a charge of +3, with two unpaired electrons and 89% of the atoms' spin on one N and one O, it has 1 O at 1.28 Å and 1 Pr at 2.70 Å, where O had 2 Li at 2.12 Å and 4 Pr at 2.46 to 2.54 Å (of which 2 Li are now 2.39 to 2.61 Å away and 3 Pr are now 2.73 to 2.76 Å away), and one O atom has moved 1.4 Å towards the defect's site.", "At a charge of +3, HSE06 leaves a force of 1.3 eV/Å, net of any in the perfect cell, on an atom, so that state might gain up to some tenths of an eV by relaxing.", "HSE06 often makes so wide a gap too narrow, by a few tenths of an eV or, in the widest, by over 2 eV, so levels may lie further from one edge or both than is given, and one just inside the true gap may be missed.", "The remaining notes are on the crystal's structure and ground state.", "Learned potentials relaxed some other structures of this formula and put them higher, and DFT didn't calculate them, so one may still be lower."], "on_the_method": {"known_error": "Only two deep acceptors' levels were checked, which were 0.06 and 0.13 eV deeper than measured."}}, "run_times": {"this_property": ["Our DFT code, r²SCAN single point (16 atoms, 48 k-points): 10 s on 4 vCPUs (AMD EPYC).", "Our DFT code, HSE06 single point with band energies (16 atoms, 30 k-points, bands at 3 k-points): 73 s on 16 vCPUs (AMD EPYC).", "Our DFT code, r²SCAN single point with band energies (16 atoms, 90 k-points, bands at 4 k-points): 12 s on 4 vCPUs (AMD EPYC).", "Our DFT code, r²SCAN DFPT Γ-point phonons, permittivity and Born charges with their ground state (16 atoms, 48 k-points, 4×4×4 k-mesh for the field's response in a reduced basis, 128-point k-mesh for the sum of the electric susceptibility): 4.5 min on 16 vCPUs (AMD EPYC).", "pydefect, finite-size charge corrections, 27 runs: 1 to 3 s each on 4 vCPUs, summing to 58 s.", "Its runs, timed or not, include those on the perfect crystal, and the semilocal search for the defect's structures."]}}